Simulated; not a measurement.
{"formula": "KSbSeS", "space_group": "C2", "property": "relaxed structure and formation energy", "method": {"name": "r²SCAN+rVV10", "program": "dft"}, "notes": ["A learned potential took the relaxation's first steps, and DFT finished it. No distortion of lower symmetry was looked for, except any that an order of spins or orbitals brings, so the crystal may be unstable against one.", "The values with spin–orbit coupling rest on a further run, with no atom moved. All the others leave it out.", "The hull is built from a list of measured and predicted phases of these elements, in the same method. Most of those were relaxed by a learned potential and then loosely by DFT, which in a few left the potential's cell as it was.", "A label such as K1 counts that element's sites, in the structure's order.", "The formation energy is relative to bcc K, rhombohedral Sb, trigonal Se and orthorhombic S₈.", "Our list of phases has no other structure of this formula, so none was compared.", "The gap in r²SCAN+rVV10 is typically 20 to 30% too narrow, by our tests."], "values": {"formation_energy_eV_per_atom": -0.832, "energy_above_hull_meV_per_atom": 10, "cohesive_energy_eV_per_atom": 3.21, "band_gap_eV": 1.47, "gap_is_direct": false, "least_direct_gap_eV": 1.56, "density_g_per_cm3": 3.7, "volume_Å3_per_atom": 30.53, "magnetic_order": "none", "formation_energy_with_spin_orbit_eV_per_atom": -0.827, "band_gap_with_spin_orbit_eV": 1.43, "least_direct_gap_with_spin_orbit_eV": 1.48, "dimensions_of_bonding": 3, "is_polar": true, "nearest_neighbours_Å": {"Sb–S": 2.44, "Sb–Se": 2.58, "K–Se": 3.2, "K–S": 3.21}, "neighbours": {"K1": "4 S (2 at 3.21 and 2 at 3.25 Å) and 2 Se at 3.23 Å", "K2": "4 Se (2 at 3.20 and 2 at 3.22 Å) and 2 S at 3.35 Å [KSe₄S₂ octahedron, angles 71 to 104°]", "Sb1": "2 S at 2.44 Å (103° apart) and 2 Se at 2.87 Å [SbS₂Se₂, with angles of 86, 91, 103 and 176°]", "Sb2": "2 Se at 2.58 Å and 2 S at 2.79 Å [SbSe₂S₂, all to one side, with angles of 86, 90, 103 and 173°]", "Se": "2 Sb at 2.58 and 2.87 Å (91° apart) and 3 K (1 at 3.20, 1 at 3.22 and 1 at 3.23 Å)", "S": "2 Sb at 2.44 and 2.79 Å (96° apart) and 3 K (1 at 3.21, 1 at 3.25 and 1 at 3.35 Å)"}, "shortest_distances_of_other_pairs_Å": {"Sb–Sb": 3.91}, "lowest_mixture_of_other_formulas": [{"formula": "KSbS2", "space_group": "C2/c", "share_of_atoms": 0.5, "formation_energy_eV_per_atom": -0.869, "structure_is_from": "the Materials Project"}, {"formula": "KSbSe2", "space_group": "P-1", "share_of_atoms": 0.5, "formation_energy_eV_per_atom": -0.814, "structure_is_from": "the Materials Project"}], "energy_above_that_mixture_meV_per_atom": 10}, "structure": {"cell": {"a": 8.91, "b": 9.153, "c": 7.033, "beta": 121.6}, "sites": [["K", "2a", 0, 0, 0], ["K", "2b", 0, 0.2868, 0.5], ["Sb", "2a", 0, 0.5503, 0], ["Sb", "2b", 0, 0.7369, 0.5], ["Se", "4c", 0.217, 0.5617, 0.4787], ["S", "4c", 0.198, 0.7175, 0.9645]], "relaxed_in": "r²SCAN+rVV10", "before_relaxation": {"source": "a calculated one from the Open Quantum Materials Database", "space_group": "C2", "cell": {"a": 9.009, "b": 9.53, "c": 7.133, "beta": 121.25}, "sites": [["K", "2a", 0, 0, 0], ["K", "2b", 0, 0.2861, 0.5], ["Sb", "2a", 0, 0.5581, 0], ["Sb", "2b", 0, 0.7303, 0.5], ["Se", "4c", 0.2158, 0.5601, 0.4765], ["S", "4c", 0.1955, 0.7198, 0.9606]]}}, "notes_on_the_results": {"notes": ["Through its 2 Se and 2 S, each Sb shares edges with 2 Sb. That count leaves out K.", "No moments survive from a start with parallel spins.", "The band gap is indirect, from the zone-boundary point k = (0, 1, 0) to a point near k = (1.03, 0.01, −0.3). The least direct gap lies at a point near k = (0.02, 1, −0.07). Here k is in the reciprocal axes of the conventional cell."], "on_the_method": {"known_error": "On compounds with a large volume per atom in our tests, it missed measured formation enthalpies by 0.06 eV per atom and volumes by 1.7% on average. Its competing phases and elements may have used any of our builds. Put on one zero, their energies agreed within 0.13 meV per atom in nine of ten, but about one magnetic run in fifty ended in another state."}}, "run_times": {"relaxation_and_ground_state": ["The learned potential PET-MAD, first guess at the structure, which DFT may not use (8 atoms): 11 s on 4 vCPUs (Intel Xeon).", "r²SCAN+rVV10 single point, 3 runs (8 atoms): from 11 s (3×3×3 k-mesh) to 43 s (168 k-points) on 4 vCPUs (Intel Xeon), summing to 76 s.", "r²SCAN+rVV10 relaxation (8 atoms, 36 k-points, 8 steps): 33 s on 4 vCPUs (Intel Xeon).", "r²SCAN+rVV10 single point with band energies (8 atoms, 36 k-points, bands at 107 k-points): 20 s on 16 vCPUs (Intel Xeon).", "r²SCAN+rVV10 single point with band energies, 3 runs (8 atoms, 36 k-points): from 19 s (bands at 15 k-points) to 22 s (bands at 35 k-points) on 4 vCPUs (Intel Xeon), summing to 62 s.", "r²SCAN+rVV10+SOC single point with band energies (8 atoms, 3×3×3 k-mesh, bands at 13 k-points): 7 s on 16 vCPUs (Intel Xeon).", "Together these used 19 vCPU-minutes."]}}